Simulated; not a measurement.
{"formula": "La2RuCu", "space_group": "P2_1/m", "property": "relaxed structure and formation energy", "method": {"name": "r²SCAN", "program": "dft", "known_error": "On alloys and other crystals with few anions or none in our tests, it missed measured formation enthalpies by 0.05 eV per atom and volumes by 1.5% on average. Its competing phases and elements may have used one too. Put on one zero, their energies agreed within 0.13 meV per atom in nine of ten, but about one magnetic run in fifty ended in another state."}, "notes": ["A learned potential took the relaxation's first steps, and DFT finished it. No distortion of lower symmetry was looked for, except any that an order of spins or orbitals brings, so the crystal may be unstable against one.", "The hull is built from a list of measured and predicted phases of these elements, in the same method. Most of those were relaxed by a learned potential and then loosely by DFT, which in a few left the potential's cell as it was.", "In our tests the cohesive energies of 22 transition metals missed by 0.4 eV per atom on average, and a compound carries its elements' errors in proportion.", "The states at the Fermi level are averaged over about 0.1 eV.", "A label such as La1 counts that element's sites, in the structure's order.", "The formation energy is relative to double hcp La, hcp Ru and fcc Cu."], "caution": "Some of these results are doubtful; see the notes after them.", "values": {"formation_energy_eV_per_atom": -0.237, "energy_above_hull_meV_per_atom": 20, "cohesive_energy_eV_per_atom": 4.75, "band_gap_eV": 0.0, "states_at_fermi_level_per_eV_per_atom": 0.57, "unenhanced_sommerfeld_coefficient_mJ_per_K2_per_mol_of_atoms": 1.35, "density_g_per_cm3": 7.61, "volume_Å3_per_atom": 24.15, "magnetic_order": "none", "dimensions_of_bonding": 3, "is_polar": false, "nearest_neighbours_Å": {"Ru–Cu": 2.7, "La–Ru": 2.84}, "neighbours": {"La1": "4 Ru (2 at 2.93, 1 at 3.28 and 1 at 3.33 Å), 3 Cu (2 at 3.07 and 1 at 3.08 Å) and 7 La at 3.79 to 3.89 Å", "La2": "3 Ru (2 at 2.84 and 1 at 3.27 Å), 4 Cu (1 at 3.05, 2 at 3.06 and 1 at 3.40 Å) and 9 La at 3.80 to 4.12 Å", "Ru": "2 Cu at 2.70 Å and 7 La at 2.84 to 3.33 Å", "Cu": "2 Ru at 2.70 Å (100° apart) and 7 La at 3.05 to 3.40 Å"}, "lowest_mixture_of_other_formulas": [{"formula": "La2Ru", "space_group": "Pnma", "share_of_atoms": 0.6, "formation_energy_eV_per_atom": -0.319, "structure_is_from": "OQMD"}, {"formula": "LaCu5", "space_group": "P6/mmm", "share_of_atoms": 0.3, "formation_energy_eV_per_atom": -0.137, "structure_is_from": "the Materials Project"}, {"formula": "LaRu", "space_group": "P6_3/mmc", "share_of_atoms": 0.1, "formation_energy_eV_per_atom": -0.244, "structure_is_from": "OQMD"}], "energy_above_that_mixture_meV_per_atom": 20}, "structure": {"cell": {"a": 6.143, "b": 4.125, "c": 8.073, "beta": 109.17}, "sites": [["La", "2e", 0.2257, 0.25, 0.4441], ["La", "2e", 0.2261, 0.25, 0.9171], ["Ru", "2e", 0.6607, 0.25, 0.2832], ["Cu", "2e", 0.6397, 0.25, 0.7867]], "relaxed_in": "r²SCAN", "before_relaxation": {"source": "a calculated one from the Open Quantum Materials Database", "space_group": "P2_1/m", "cell": {"a": 6.072, "b": 4.184, "c": 8.099, "beta": 109.69}, "sites": [["La", "2e", 0.2219, 0.25, 0.4418], ["La", "2e", 0.2259, 0.25, 0.9191], ["Ru", "2e", 0.6609, 0.25, 0.2835], ["Cu", "2e", 0.6421, 0.25, 0.7864]]}}, "notes_on_the_results": {"notes": ["Learned potentials relaxed some other structures of this formula and put them higher, and DFT didn't calculate them, so one may still be lower.", "No lower state came from starting with parallel spins."]}, "run_times": {"relaxation_and_ground_state": ["The learned potential PET-MAD, first guess at the structure, which DFT may not use (8 atoms): 14 s on 4 vCPUs (AMD EPYC).", "r²SCAN single point, 4 runs (8 atoms): from 9 s (180 k-points, light settings) to 27 s (180 k-points, spin-polarised, light settings) on 4 vCPUs (AMD EPYC), summing to 84 s.", "r²SCAN single point (8 atoms, 480 k-points): 15 s on 16 vCPUs (AMD EPYC).", "r²SCAN relaxation (8 atoms, 240 k-points, 7 steps): 18 s on 16 vCPUs (AMD EPYC).", "r²SCAN single point with band energies (8 atoms, 240 k-points, bands at 324 k-points): 22 s on 16 vCPUs (AMD EPYC).", "Together these used 21 vCPU-minutes."]}}